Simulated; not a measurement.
{"fragment": "CH2OH", "formula": "CH3O", "face": "IrAl(110)", "about": "Part of a network of reactions for the thermal atomic layer deposition of IrAl on itself. The slab was cut from the crystal at rev-vdW-DF2's lattice (a = 3.006 Å), and is 6.5 Å thick, with its lowest 50% of atoms held and Al and Ir outermost. In rev-vdW-DF2 it had the lowest surface energy, by only 1 to 3%, of 8 endings of 5 low-index faces that aren't polar, each in its smallest cell, at chemical potentials midway between those of the film's equilibria with its two neighbouring solids. In rev-vdW-DF2's tests of this slab with Cl, CO and an adatom, a finer k-mesh than the energies' moved an energy of adsorption by up to 0.04 eV (2.2%), a wider cell (where the site was the same) by 0.02 eV (1.0%), and more held layers by 0.08 eV (4.1%), where the percentages are of those energies' mean size.", "method": "Plane-wave PAW DFT. rev-vdW-DF2 made the structures and vibrations, from starts that learned potentials proposed, and r²SCAN+rVV10, optB88-vdW and RPBE are single points on those structures. optB88-vdW is close kin to rev-vdW-DF2, so their agreement shows little, and RPBE has no dispersion, so it binds large fragments too weakly. A star marks what is adsorbed. Each fragment is alone in its cell on a clean face, where a film that grows is crowded and rough. Energies are electronic, with no zero-point energy unless they say so. The slab is Al32Ir32, with its lowest 32 atoms held, in a cell of 1.02 nm² by 22.5 Å, with a dipole correction. Its k-mesh is 2×2 shifted for structures and 3×3 for energies, which are extrapolated from a Gaussian smearing of 0.2 eV. Each energy had a search for lower electronic states. rev-vdW-DF2's also tested for a magnet, and the other methods have spin only where it found one. Free molecules and solids were relaxed in rev-vdW-DF2 too, in cells and meshes of their own, and each method has one cutoff for them and the slab. Atoms count as bonded within 1.22 times the sum of their covalent radii plus 0.1 Å, and hollows of different stacking aren't told apart. Wavenumbers are with the slab held still, so by the reduced mass the stretch of a bond to one of its atoms is too low, by up to about half where that atom is much the lighter.", "search": "The learned potential PET-MAD relaxed 40 starts, which were made by docking it at random sites. It then tried 16 changes to the lowest. Another learned potential relaxed 96 more starts. DFT relaxed 3 of the proposed structures.", "known_errors": ["Against 9 binding energies of H, O and small molecules on Ru, Rh and Ir, derived from measurements, the mean absolute error was 0.33 eV (29% of the mean size) in rev-vdW-DF2, 0.49 (43%) in r²SCAN+rVV10, 0.33 (29%) in optB88-vdW and 0.29 (25%) in RPBE. In rev-vdW-DF2, all of them were too strong. RPBE's error is mostly that of NH₃ and two alkanes, which it binds too weakly or not at all. In rev-vdW-DF2, 7 differences between them of over 0.2 eV (0.61 on average) were 25% off, and 100% had the right sign. So rev-vdW-DF2 missed our pass mark (0.2 eV and 25%, with differences under 50% off and 85% right in sign). Trends between faces are barely tested. No measured case had a halogen, a precursor or a large ligand, or was on Mo or a compound.", "A random 75 early fragments were searched again, about three times as hard and from another seed. In rev-vdW-DF2 that found a state over 0.1 eV lower (3% of a mean formation energy) in 6 of them, by at most 0.8 eV. The larger ones among them had had about 50 to 65 starts on PET-MAD, where later ones have 112."], "formation_energy_eV": {"reaction": "CH4(g) + H2O(g) → CH2OH* + 1.5 H2(g)", "rev-vdW-DF2": 0.71, "r²SCAN+rVV10": 0.72, "optB88-vdW": 0.69, "RPBE": 1.47, "range": "0.78 eV, 87% of their mean size (0.03 eV without RPBE)", "signs": "agree"}, "in_rev-vdW-DF2": {"bonded": "C to 1 Ir; O to 1 Al", "bonds_to_the_slab_Å": {"C1–Ir(s)": [2.12], "O4–Al(s)": [1.95]}, "own_bonds_Å": {"C1–H2": 1.1, "C1–H3": 1.1, "C1–O4": 1.52, "O4–H5": 0.98}, "bader_charge_e": -0.39, "bader_charges_e": {"C1": 0.17, "H2": 0.04, "H3": 0.01, "O4": -1.18, "H5": 0.57}, "work_function_eV": {"clean": 5.22, "with_it": 4.65}, "d_band_centre_of_the_bonded_atoms_when_clean_eV": -1.69, "largest_move_of_a_slab_atom_Å": 0.14, "poses_and_their_eV_above_it_on_the_structures_mesh": [["C to 1 Ir; O to 1 Al", 0.0], ["C to 1 Ir; O to 1 Al", 0.05], ["C to 1 Ir; O to 1 Ir", 0.59]], "structure_Å": "C1 0.00 0.00 1.90; H2 -0.92 0.04 2.49; H3 0.77 0.61 2.41; O4 0.45 -1.44 2.01; H5 1.33 -1.50 2.45; Ir(s) -0.40 0.52 -0.11; Al(s) 0.49 -2.00 0.13"}, "run_times": ["a search for a fragment's poses with the learned potential PET-MAD (69 atoms): 115 s on 16 vCPUs (AMD EPYC).", "relaxations with a learned potential, and not DFT (69 atoms): 13 s on one shared H100.", "rev-vdW-DF2 relaxation of a slab, 4 runs (64 to 69 atoms): 18 to 166 s each on 16 vCPUs (AMD EPYC, Intel Xeon).", "rev-vdW-DF2 single point on a slab, with a search for lower electronic states, 3 runs (64 to 69 atoms): 18 to 173 s each on 16 vCPUs (AMD EPYC).", "r²SCAN+rVV10 single point on a slab, with a search for lower electronic states, 2 runs (64 to 69 atoms): 67 to 179 s each on 16 vCPUs (AMD EPYC).", "optB88-vdW single point on a slab, with a search for lower electronic states, 2 runs (64 to 69 atoms): 24 to 62 s each on 16 vCPUs (AMD EPYC, Intel Xeon).", "RPBE single point on a slab, with a search for lower electronic states, 2 runs (64 to 69 atoms): 18 to 20 s each on 16 vCPUs (AMD EPYC).", "rev-vdW-DF2 force constants of an adsorbate by finite differences in the DFT code (69 atoms): 245 s on 16 vCPUs (AMD EPYC)."]}